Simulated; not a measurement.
{"formula": "LaSc3Cu8", "space_group": "P3m1", "property": "optical response and colour of a metal", "method": {"name": "r²SCAN", "program": "dft", "known_error": "In our tests on 21 metals, its reflectance near 633 nm missed the measured one by 4 percentage points in the median, but by 19 to 28 in copper, TiN and AuAl₂, and in an earlier test by 38 in VN."}, "notes": ["The spectrum is that of independent particles, without local fields or spin–orbit coupling. The free electrons' damping isn't calculated, but taken as 0.1 eV. The transitions between bands are smeared by 0.1 eV, and their lifetimes, which would smooth peaks and dips, are left out.", "A reflectance is a flat surface's at normal incidence, and the colour is that of its mirror reflection in daylight. They and ε are means over polarisations. The film is free-standing and has that mean ε, and the sunlight is AM1.5G. The sphere is far smaller than the wavelength, and a value for a range is a mean over photon energy.", "r²SCAN puts the filled d bands of Cu too high, so any transitions from them begin too low, in a true metal by some tenths of an eV. r²SCAN misplaces the f levels of La, so the transitions from or to them are unreliable.", "The lowest plasmon is taken as the first energy at which ε₁ rises through zero with an ε₂ under 2, or under 5 if that zero is sharp. The strongest peak of energy loss can lie far higher. Over 8 eV ε₁ often grazes zero, so the plasmon can be many eV wide, and another zero could have counted. Its energy hasn't been tested against measurement."], "values": {"unscreened_plasma_energy_of_free_electrons_eV": 3.4, "least_unscreened_plasma_energy_over_polarisations_eV": 2.45, "polarisation_of_plasmon_and_onset": "across c", "lowest_plasmon_eV": 12.51, "interband_onset_eV": null, "reflectance_percent": {"450 nm": 45, "550 nm": 56, "633 nm": 61, "650 nm": 62}, "permittivity_at_633_nm": {"ε1": -7.7, "ε2": 16}, "interband_ε2": {"0.5 eV": 91, "0.75 eV": 57, "1 eV": 39, "1.25 eV": 30, "1.5 eV": 24, "2 eV": 15, "3 eV": 12, "5 eV": 7.1}, "plasmonic_quality_−ε1/ε2_at_633_nm": 0.5, "colour_CIELAB": {"L*": 80, "a*": 0, "b*": 10, "C*": 10}, "sunlight_absorbed_by_an_opaque_piece_percent": 38, "daylight_through_a_10_nm_film_percent": 31, "width_of_hyperbolic_range_eV": 0.0, "absorption_of_a_small_sphere_in_water_um2_per_um3": {"400 to 700 nm": 20, "700 to 1350 nm": 4.9}, "mean_interband_ε2_from_800_to_2500_nm": 44}, "structure": {"cell": {"a": 5.098, "c": 8.339}, "sites": [["La", "1a", 0, 0, 0], ["Sc", "1a", 0, 0, 0.4022], ["Sc", "1b", "1/3", "2/3", 0.4888], ["Sc", "1b", "1/3", "2/3", 0.8623], ["Cu", "1c", "2/3", "1/3", 0.4321], ["Cu", "1c", "2/3", "1/3", 0.9362], ["Cu", "3d", 0.4986, 0.5014, 0.1967], ["Cu", "3d", 0.8309, 0.1691, 0.6794]], "relaxed_in": "r²SCAN", "starting_structure": "a calculated one from the Alexandria database"}, "ground_state": {"method": "r²SCAN", "program": "dft", "energy_above_hull_meV_per_atom": 54, "magnetic_order": "none"}, "notes_on_the_results": {"notes": ["The free electrons' plasma energy is 3.40 eV (3.8 across c and 2.5 along c). The plasmon is given for light polarised across c, where the crystal conducts best. With the transitions between bands, the lowest plasmon lies at 12.51 eV, where that polarisation's ε₁ rises through zero and ε₂, with the free electrons' part, is 0.99.", "Up to 8 eV, the mean ε₂ of the transitions between bands has a local peak of 5.2 at 6.8 eV. For light polarised across c, the ε₂ of the transitions between bands is already over 1 at 0.3 eV, the lowest energy that is looked at, so no onset is given. A clear window, in which it stays under 1 just above the plasmon, is looked for only where the plasmon lies under 5 eV.", "At 633 nm, by axis, ε is −10 + 16i across c and −3.1 + 16i along c. Depending on the polarisation, it reflects 65% across c and 54% along c, a contrast of 11 points.", "The absorption of a small sphere of it in water has no strong, clear peak between 0.5 and 5 eV, but rises to 76 μm² per μm³ by 5 eV. The sphere's plasmon needs ε₁ near −3.5 and a small ε₂.", "From 2.17 eV to 2.28 eV, ε₁ is negative for one polarisation and positive for another. But to count as hyperbolic it has to be larger in size than ε₂ in both, and no such range is 0.05 eV wide. Within that stretch it comes nearest at 2.24 eV, where ε is −6.8 + 12i across c and 0.37 + 15i along c."]}, "run_times": {"this_property": ["r²SCAN single point with independent-particle optics (12 atoms, 450 k-points, 186 bands, k·p interpolation between the k-points): 4.2 min on 4 vCPUs (Intel Xeon)."]}}